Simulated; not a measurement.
{"molecule": "Ru(CO)3(PMe3)", "what": "How tricarbonyl(trimethylphosphine)ruthenium ionises, takes up an electron and breaks into ions, in the gas", "formula": "C6H9O3PRu", "ligands": {"CO": "carbonyl", "PMe3": "trimethylphosphine"}, "about": "Each species is calculated as one molecule in vacuum, in its lowest form found. Molecules are chosen to fill series, and some have never been made.", "series": ["The ions of M(CO)3(PMe3), in the gas", "The ions of Ru(CO)3L (L neutral), in the gas", "The ions of Ru(CO)ₙ(PMe3), in the gas", "Ions by the loss of CO from M(CO)3(PMe3), in the gas", "Ions by the loss of CO from Ru(CO)3L (L neutral), in the gas", "Ions by the loss of CO from Ru(CO)ₙ(PMe3), in the gas", "Ions by the loss of PMe3 from M(CO)3(PMe3), in the gas", "Ions by the loss of L from Ru(CO)3L (L neutral), in the gas", "Ions by the loss of PMe3 from Ru(CO)ₙ(PMe3), in the gas"], "method": {"program": "PySCF 2.15.1, with density fitting. Our own code converges most of its orbitals, by direct minimisation, moves the atoms, and does some of its sums in a faster order.", "structures": "Relaxed in ωB97X-D3(BJ) and def2-TZVP (def2-SVP on C and H past 12 atoms), with core potentials beyond Kr, and with diffuse s and p functions for an anion. Differences of its forces gave the harmonic vibrations. Hirshfeld's charges and spins rest on spherical, spin-restricted Hartree–Fock atoms in their ground configurations, with fractional fillings.", "search": "A neutral's shapes, conformers and spins were searched with the learned potential OrbMol-v2, and then with DFT. Each ion was relaxed in its likely spins, first in def2-SVP, from the neutral's structure, from forms that the potential proposed and, with up to 8 atoms, from stretched and bent ones. It's the lowest form that any start reached, even if its bonds changed. Other isomers weren't searched for, and may lie lower.", "energies": "Differences of single points on those structures, with all electrons and scalar relativity (X2C), in x2c-TZVPPall with diffuse s, p and d functions (on H, x2c-TZVPall with a diffuse s). Each electronic state is the lowest found in ωB97X-D3(BJ), and the other methods start from it. Open shells are unrestricted, and so is a singlet where that was found to lower it. The main method is ωB97M-V, whose VV10 term is added after convergence, and B2GP-PLYP is a double hybrid. Each species has the spin that is lowest in ωB97M-V, unless all three other functionals put another lower. PBE0, and r²SCAN more so, tend to spread a hole or an extra electron too widely, which makes such ions too stable. An anion counts only if it holds its electron, in ωB97M-V and at its own structure, since the energy of one that doesn't depends on the basis.", "shared_terms": "Every method's value includes the same spin–orbit shift, from two-component X2C with Boettger's screening, in a split-valence basis, with 30% exact and 70% non-collinear Slater exchange, whose spin part is scaled where a transition metal's spin would otherwise change. In tests that scaling itself lowered a state by up to 0.14 eV (2% of an ionisation energy), and which states had it isn't recorded. The shift can also miss much of a degenerate level's lowering, which matters most in small radicals of heavy metals. Adiabatic values and thresholds are for 0 K, with the same unscaled zero-point energies. Vertical ones have none. An affinity is positive where the anion lies below the neutral.", "neutrals_whose_search_was_refined_in_PBE0-D3(BJ)_in_dft": ["Ru(CO)3(PMe3)", "CO", "Ru(CO)3", "PMe3"]}, "checks_against_measurements": ["On 24 measured vertical ionisation energies of transition metals' compounds (d⁰ and d¹⁰ halides and oxides, metallocenes and two carbonyls), ωB97M-V is off by a mean of 0.22 eV (2.3%), which passes the limit of 5% that was set beforehand, as do its trends. It had no case like this one, so this counts as unchecked.", "On 23 measured adiabatic ionisation energies of transition metals' compounds (small oxides, carbonyls, Cp compounds and three monofluorides), ωB97M-V is off by a mean of 0.22 eV (2.9%), which passes the limit of 5% that was set beforehand, as do its trends. It had no case like this one, so this counts as unchecked.", "On 36 measured adiabatic electron affinities of transition metals' compounds (mostly oxides and carbonyls, with only two halides), ωB97M-V is off by a mean of 0.20 eV (9.8%), which passes the limit of 12% that was set beforehand, as do its trends. It had no case like this one, so this counts as unchecked.", "On 14 measured vertical detachment energies (two thirds of them of metal halides' closed-shell anions), ωB97M-V is off by a mean of 0.13 eV (2.7%), but that is too few to judge. It gave no value for 1 more. Its mean signed error is -2.0%, and its largest is 0.22 eV. Its differences between related molecules are 17% off, and 5 of the 5 that are clearly not zero have the right sign. The other methods' mean errors are PBE0-D3(BJ) 11.1% on 14, r²SCAN-D4 15.0% on 14, B2GP-PLYP-D3(BJ) 5.4% on 14, CCSD(T) 1.2% on 14.", "On 16 measured thresholds of dissociative ionisation (of halomethanes, three hydrides and three carbonyls), ωB97M-V is off by a mean of 0.25 eV (2.1%), which passes the limit of 3% that was set beforehand, as do its trends. It had no case like this one, so this counts as unchecked.", "Vertical affinities and the other thresholds have no check of their own."], "check_of_the_search": "120 of these molecules, of up to 25 atoms, were drawn at random and calculated again from other starts, with twice the search. Of 63 main-group ones, 59 kept their ionisation energies and adiabatic affinity within 0.05 eV (about 0.5% of an ionisation energy), and in 1 a value changed by over 0.2 eV or only one search found the ion. Of 57 with a transition metal, 54 kept their ionisation energies and adiabatic affinity within 0.05 eV (about 0.5% of an ionisation energy), and in none a value changed by over 0.2 eV or only one search found the ion.", "check_in_a_second_code": "Psi4 1.11 repeated ωB97M-V's single points for 56 small molecules drawn at random, from its own first guess and with no search for the electronic state. Of 99 adiabatic ionisation energies and affinities, 88 agree within 0.02 eV (about 0.2% of an ionisation energy, or 1% of an affinity), and 9 differ by over 0.1 eV. In 8 of those Psi4's total energies are the higher, as they would be if it stopped in a higher state. The median difference is 0.3 meV. ", "doubts": ["Some of these results are doubtful; see the notes after them."], "ionisation": {"vertical_ionisation_energy": {"eV": {"ωB97M-V": 7.26, "PBE0-D3(BJ)": 7.38, "r²SCAN-D4": 7.46, "B2GP-PLYP-D3(BJ)": 7.73}, "agreement": "They agree on its sign, and span 0.47 eV (6% of ωB97M-V's).", "of_which_eV": {"spin–orbit": -0.02}}, "adiabatic_ionisation_energy": {"eV": {"ωB97M-V": 6.25, "PBE0-D3(BJ)": 6.5, "r²SCAN-D4": 6.71, "B2GP-PLYP-D3(BJ)": 6.91}, "agreement": "They agree on its sign, and span 0.66 eV (11% of ωB97M-V's).", "of_which_eV": {"zero-point": 0.01, "spin–orbit": -0.01}}, "the_ion's_relaxation_from_the_neutral's_structure_in_ωB97M-V_eV": -1.04, "the_orbital_that_is_emptied_in_ωB97M-V": {"percent_on": {"Ru 4d": 60, "C 2p": 16, "O 2p": 12, "C 2s": 8}, "rms_radius_Å": 1.7, "without_that_electron_it_is_a": "doublet"}}, "attachment": {"vertical_electron_affinity": {"eV": {"ωB97M-V": 0.65, "PBE0-D3(BJ)": 0.73, "r²SCAN-D4": 0.81, "B2GP-PLYP-D3(BJ)": 0.73}, "agreement": "They agree on its sign, and span 0.16 eV (25% of ωB97M-V's).", "of_which_eV": {"spin–orbit": 0.0}}, "adiabatic_electron_affinity": {"eV": {"ωB97M-V": 1.12, "PBE0-D3(BJ)": 1.23, "r²SCAN-D4": 1.4, "B2GP-PLYP-D3(BJ)": 1.34}, "agreement": "They agree on its sign, and span 0.28 eV (25% of ωB97M-V's).", "of_which_eV": {"zero-point": 0.05, "spin–orbit": 0.0}}, "anion's_vertical_detachment_energy": {"eV": {"ωB97M-V": 1.88, "PBE0-D3(BJ)": 1.99, "r²SCAN-D4": 2.05, "B2GP-PLYP-D3(BJ)": 2.13}, "agreement": "They agree on its sign, and span 0.25 eV (13% of ωB97M-V's).", "of_which_eV": {"spin–orbit": 0.0}}, "the_ion's_relaxation_from_the_neutral's_structure_in_ωB97M-V_eV": -0.42, "the_extra_electron's_orbital_in_the_relaxed_anion_in_ωB97M-V": {"percent_on": {"Ru 4d": 31, "C 2p": 28, "O 2p": 12, "Ru 5s": 8, "P 3p": 8, "P 3s": 4, "beyond the free atoms' filled and partly filled shells": 4}, "rms_radius_Å": 2.1, "without_that_electron_it_is_a": "singlet"}}, "breaking": {"a_threshold_is": "The least energy that an electron has to bring, for two parts at rest in their lowest forms. An ion can appear later than that, since no barrier or rate of breaking is calculated, and attachment happens only at the molecule's resonances, which aren't calculated either. A negative threshold means that the step gives out energy. To break a bond into neutrals or an ion pair, an electron usually has to excite the molecule first, which can take several eV more than the energy given. Only the breaks that are listed were calculated, and another, such as one within a ligand or the loss of H2 or HX, may need less.", "breaks": [{"parts": [{"species": "Ru(CO)2(PMe3)", "name": "dicarbonyl(trimethylphosphine)ruthenium", "spins": {"Ru(CO)2(PMe3)": "singlet", "Ru(CO)2(PMe3)⁺": "doublet", "Ru(CO)2(PMe3)⁻": "doublet"}, "in_ωB97M-V_eV": {"adiabatic ionisation energy": 6.08, "adiabatic electron affinity": 0.89}}, {"species": "CO", "name": "carbon monoxide", "spins": {"CO": "singlet", "CO⁺": "doublet"}, "in_ωB97M-V_eV": {"adiabatic ionisation energy": 14.21}, "notes": ["No form of CO⁻ was found that holds its electron and lies less than 1 eV above CO, in ωB97X-D3(BJ) and without zero-point energy."]}], "thresholds": [{"bond dissociation energy at 0 K": "Ru(CO)3(PMe3) → Ru(CO)2(PMe3) + CO", "eV": {"ωB97M-V": 1.75, "PBE0-D3(BJ)": 2.04, "r²SCAN-D4": 2.17, "B2GP-PLYP-D3(BJ)": 2.01}, "agreement": "They agree on its sign, and span 0.42 eV (24% of ωB97M-V's).", "of_which_eV": {"zero-point": -0.1, "spin–orbit": 0.0}}, {"dissociative ionisation": "e⁻ + Ru(CO)3(PMe3) → Ru(CO)2(PMe3)⁺ + CO + 2 e⁻", "eV": {"ωB97M-V": 7.83, "PBE0-D3(BJ)": 8.26, "r²SCAN-D4": 8.52, "B2GP-PLYP-D3(BJ)": 8.68}, "agreement": "They agree on its sign, and span 0.85 eV (11% of ωB97M-V's).", "of_which_eV": {"zero-point": -0.09, "spin–orbit": -0.01}, "dissociation_energy_of_Ru(CO)3(PMe3)⁺_into_these_in_ωB97M-V_eV": 1.59}, {"dissociative ionisation": "e⁻ + Ru(CO)3(PMe3) → Ru(CO)2(PMe3) + CO⁺ + 2 e⁻", "eV": {"ωB97M-V": 15.96, "PBE0-D3(BJ)": 16.02, "r²SCAN-D4": 16.0, "B2GP-PLYP-D3(BJ)": 16.04}, "agreement": "They agree on its sign, and span 0.08 eV (1% of ωB97M-V's).", "of_which_eV": {"zero-point": -0.09, "spin–orbit": 0.0}, "dissociation_energy_of_Ru(CO)3(PMe3)⁺_into_these_in_ωB97M-V_eV": 9.72}, {"dissociative attachment": "e⁻ + Ru(CO)3(PMe3) → Ru(CO)2(PMe3)⁻ + CO", "eV": {"ωB97M-V": 0.86, "PBE0-D3(BJ)": 0.97, "r²SCAN-D4": 0.89, "B2GP-PLYP-D3(BJ)": 0.79}, "agreement": "They agree on its sign, and span 0.18 eV (21% of ωB97M-V's).", "of_which_eV": {"zero-point": -0.14, "spin–orbit": 0.0}, "dissociation_energy_of_Ru(CO)3(PMe3)⁻_into_these_in_ωB97M-V_eV": 1.98}, {"ion pair": "e⁻ + Ru(CO)3(PMe3) → Ru(CO)2(PMe3)⁻ + CO⁺ + e⁻", "eV": {"ωB97M-V": 15.07, "PBE0-D3(BJ)": 14.95, "r²SCAN-D4": 14.73, "B2GP-PLYP-D3(BJ)": 14.82}, "agreement": "They agree on its sign, and span 0.34 eV (2% of ωB97M-V's).", "of_which_eV": {"zero-point": -0.13, "spin–orbit": 0.0}}]}, {"parts": [{"species": "Ru(CO)3", "name": "tricarbonylruthenium", "spins": {"Ru(CO)3": "singlet", "Ru(CO)3⁺": "doublet", "Ru(CO)3⁻": "doublet"}, "in_ωB97M-V_eV": {"adiabatic ionisation energy": 7.16, "adiabatic electron affinity": 1.58}}, {"species": "PMe3", "name": "trimethylphosphine", "spins": {"PMe3": "singlet", "PMe3⁺": "doublet"}, "in_ωB97M-V_eV": {"adiabatic ionisation energy": 7.79}, "notes": ["No form of PMe3⁻ was found that holds its electron and lies less than 1 eV above PMe3, in ωB97X-D3(BJ) and without zero-point energy."]}], "thresholds": [{"bond dissociation energy at 0 K": "Ru(CO)3(PMe3) → Ru(CO)3 + PMe3", "eV": {"ωB97M-V": 2.05, "PBE0-D3(BJ)": 2.23, "r²SCAN-D4": 2.24, "B2GP-PLYP-D3(BJ)": 2.43}, "agreement": "They agree on its sign, and span 0.38 eV (19% of ωB97M-V's).", "of_which_eV": {"zero-point": -0.07, "spin–orbit": 0.0}}, {"dissociative ionisation": "e⁻ + Ru(CO)3(PMe3) → Ru(CO)3⁺ + PMe3 + 2 e⁻", "eV": {"ωB97M-V": 9.2, "PBE0-D3(BJ)": 9.7, "r²SCAN-D4": 9.93, "B2GP-PLYP-D3(BJ)": 10.23}, "agreement": "They agree on its sign, and span 1.03 eV (11% of ωB97M-V's).", "of_which_eV": {"zero-point": -0.06, "spin–orbit": -0.01}, "dissociation_energy_of_Ru(CO)3(PMe3)⁺_into_these_in_ωB97M-V_eV": 2.96}, {"dissociative ionisation": "e⁻ + Ru(CO)3(PMe3) → Ru(CO)3 + PMe3⁺ + 2 e⁻", "eV": {"ωB97M-V": 9.84, "PBE0-D3(BJ)": 9.81, "r²SCAN-D4": 9.75, "B2GP-PLYP-D3(BJ)": 10.11}, "agreement": "They agree on its sign, and span 0.36 eV (4% of ωB97M-V's).", "of_which_eV": {"zero-point": -0.08, "spin–orbit": 0.0}, "dissociation_energy_of_Ru(CO)3(PMe3)⁺_into_these_in_ωB97M-V_eV": 3.59}, {"dissociative attachment": "e⁻ + Ru(CO)3(PMe3) → Ru(CO)3⁻ + PMe3", "eV": {"ωB97M-V": 0.47, "PBE0-D3(BJ)": 0.42, "r²SCAN-D4": 0.24, "B2GP-PLYP-D3(BJ)": 0.44}, "agreement": "They agree on its sign, and span 0.23 eV (49% of ωB97M-V's).", "of_which_eV": {"zero-point": -0.11, "spin–orbit": 0.0}, "dissociation_energy_of_Ru(CO)3(PMe3)⁻_into_these_in_ωB97M-V_eV": 1.59}, {"ion pair": "e⁻ + Ru(CO)3(PMe3) → Ru(CO)3⁻ + PMe3⁺ + e⁻", "eV": {"ωB97M-V": 8.26, "PBE0-D3(BJ)": 8.0, "r²SCAN-D4": 7.75, "B2GP-PLYP-D3(BJ)": 8.12}, "agreement": "They agree on its sign, and span 0.51 eV (6% of ωB97M-V's).", "of_which_eV": {"zero-point": -0.12, "spin–orbit": 0.0}}]}], "notes": ["In ωB97M-V the lowest dissociative ionisation here is e⁻ + Ru(CO)3(PMe3) → Ru(CO)2(PMe3)⁺ + CO + 2 e⁻, at 7.83 eV. It's the lowest in the other methods too.", "In ωB97M-V the lowest dissociative attachment here is e⁻ + Ru(CO)3(PMe3) → Ru(CO)3⁻ + PMe3, at 0.47 eV. It's the lowest in the other methods too."]}, "structures": [{"species": "Ru(CO)3(PMe3)", "spin": "singlet", "in_ωB97X-D3(BJ)": {"parts": [{"part": "Ru", "count": 1, "Hirshfeld_charge_e": 0.08}, {"part": "CO", "count": 2, "distances_Å": {"Ru–C": 1.887}, "Hirshfeld_charge_e": -0.15}, {"part": "CO", "count": 1, "distances_Å": {"Ru–C": 1.924}, "Hirshfeld_charge_e": -0.05}, {"part": "PMe3", "count": 1, "distances_Å": {"Ru–P": 2.334}, "Hirshfeld_charge_e": 0.28}], "angles_degrees": {"C–Ru–C": [93, 133], "C–Ru–P": [88, 176]}, "zero_point_energy_eV": 3.831, "atoms_Å": "Ru 0.000 0.000 0.000; C -1.176 1.411 0.430; O -2.040 2.095 0.772; C -0.409 0.086 -1.878; O -0.623 0.147 -2.999; C -0.178 -1.877 0.061; O -0.502 -2.976 0.204; C -0.695 -0.534 3.379; P 0.638 -0.054 2.244; C 1.979 -1.211 2.655; C 1.227 1.525 2.926; H -1.059 -1.534 3.101; H -1.529 0.174 3.272; H -0.350 -0.544 4.425; H 1.664 -2.232 2.396; H 2.868 -0.965 2.056; H 2.237 -1.167 3.725; H 2.085 1.879 2.336; H 1.528 1.422 3.980; H 0.424 2.272 2.845"}}, {"species": "Ru(CO)3(PMe3)⁺", "spin": "doublet", "⟨S²⟩_in_ωB97M-V": 0.75, "spins_relaxed": ["doublet", "quartet"], "starts_relaxed": {"by the learned potential": 26, "by DFT": 4}, "in_ωB97X-D3(BJ)": {"parts": [{"part": "Ru", "count": 1, "Hirshfeld_charge_e": 0.27, "Hirshfeld_spin": 0.98}, {"part": "CO", "count": 2, "distances_Å": {"Ru–C": 1.983}, "Hirshfeld_charge_e": 0.08, "Hirshfeld_spin": 0.0}, {"part": "CO", "count": 1, "distances_Å": {"Ru–C": 1.972}, "Hirshfeld_charge_e": 0.09, "Hirshfeld_spin": 0.0}, {"part": "PMe3", "count": 1, "distances_Å": {"Ru–P": 2.378}, "Hirshfeld_charge_e": 0.45, "Hirshfeld_spin": 0.01}], "angles_degrees": {"C–Ru–C": [92, 176], "C–Ru–P": [87, 90, 179]}, "zero_point_energy_eV": 3.846, "atoms_Å": "Ru 0.000 0.000 0.000; C -1.454 0.777 1.102; O -2.283 1.219 1.729; C 1.218 -0.061 1.554; O 1.925 -0.102 2.435; C -1.127 0.012 -1.619; O -1.752 0.008 -2.560; C 3.291 -1.281 -0.543; P 1.717 -0.925 -1.361; C 1.227 -2.497 -2.113; C 2.155 0.157 -2.745; H 4.005 -1.702 -1.266; H 3.716 -0.358 -0.122; H 3.140 -2.006 0.270; H 0.338 -2.358 -2.745; H 0.987 -3.228 -1.327; H 2.046 -2.894 -2.732; H 2.508 1.126 -2.363; H 2.952 -0.301 -3.349; H 1.278 0.330 -3.386"}}, {"species": "Ru(CO)3(PMe3)⁻", "spin": "doublet", "⟨S²⟩_in_ωB97M-V": 0.76, "starts_relaxed": {"by the learned potential": 21, "by DFT": 3}, "in_ωB97X-D3(BJ)": {"parts": [{"part": "Ru", "count": 1, "Hirshfeld_charge_e": 0.01, "Hirshfeld_spin": 0.51}, {"part": "CO", "count": 3, "distances_Å": {"Ru–C": 1.9}, "Hirshfeld_charge_e": -0.35, "Hirshfeld_spin": 0.14}, {"part": "PMe3", "count": 1, "distances_Å": {"Ru–P": 2.206}, "Hirshfeld_charge_e": 0.05, "Hirshfeld_spin": 0.07}], "angles_degrees": {"C–Ru–C": [119, 120], "C–Ru–P": [93]}, "zero_point_energy_eV": 3.786, "atoms_Å": "Ru 0.000 0.000 0.000; C -0.880 -0.023 -1.684; O -1.552 -0.041 -2.643; C 0.474 1.664 0.785; O 0.635 2.682 1.341; C 0.635 -1.621 0.762; O 0.895 -2.624 1.308; C -2.983 -1.544 0.787; P -1.903 -0.103 1.111; C -1.801 -0.154 2.937; C -3.085 1.273 0.871; H -2.417 -2.458 1.018; H -3.913 -1.520 1.379; H -3.224 -1.560 -0.286; H -1.199 -1.030 3.224; H -1.268 0.746 3.278; H -2.792 -0.207 3.418; H -3.332 1.332 -0.199; H -4.008 1.149 1.462; H -2.584 2.211 1.153"}}], "notes_on_the_results": {"doubts": ["ωB97M-V lies 0.50 eV outside the other functionals' range for e⁻ + Ru(CO)3(PMe3) → Ru(CO)3⁺ + PMe3 + 2 e⁻ (and over 0.3 eV for 1 more threshold), so the main value is unsure. In smaller compounds of transition metals where it did so, CCSD(T) usually lay towards the others."]}, "run_times": ["ωB97X-D3(BJ) relaxations of a neutral species, with its vibrations, and its single points in four functionals and with spin–orbit coupling, and its ions at that structure, its Hartree–Fock orbitals and its dipole in small fields, in PySCF (20 atoms): 1,545 s on 16 vCPUs (AMD EPYC).", "search over the ions' shapes, conformers and spins, with the learned potential OrbMol-v2, 4 runs (7 to 20 atoms): 23 to 108 s each on 4 vCPUs (AMD EPYC).", "ωB97X-D3(BJ) relaxations of a cation, with its vibrations, and its single points in four functionals and with spin–orbit coupling, in PySCF (20 atoms): 1,740 s on 16 vCPUs (AMD EPYC).", "ωB97X-D3(BJ) relaxations of an anion, with its vibrations, and its single points in four functionals and with spin–orbit coupling, in PySCF (20 atoms): 2,123 s on 16 vCPUs (AMD EPYC).", "search over shapes, conformers and spins, with the learned potential OrbMol-v2 (18 atoms): 82 s on 4 vCPUs (AMD EPYC).", "ωB97X-D3(BJ) relaxations of a neutral species, with its vibrations, and its single points in four functionals and with spin–orbit coupling, and its ions at that structure, its Hartree–Fock orbitals and its dipole in small fields, in PySCF, 2 runs (7 to 18 atoms): 839 to 3,779 s each on 8 vCPUs (AMD EPYC).", "ωB97X-D3(BJ) relaxations of a cation, with its vibrations, and its single points in four functionals and with spin–orbit coupling, in PySCF, 2 runs (7 to 18 atoms): 746 to 2,141 s each on 8 vCPUs (AMD EPYC).", "ωB97X-D3(BJ) relaxations of an anion, with its vibrations, and its single points in four functionals and with spin–orbit coupling, in PySCF, 2 runs (7 to 18 atoms): 928 to 2,618 s each on 8 vCPUs (Intel Xeon).", "ωB97X-D3(BJ) relaxations of a neutral species, with its vibrations, and its single points in four functionals and with spin–orbit coupling, and its ions at that structure, its Hartree–Fock orbitals and its dipole in small fields, in PySCF, 2 runs (2 to 13 atoms): 21 to 248 s each on 4 vCPUs (AMD EPYC).", "ωB97X-D3(BJ) relaxations of a cation, with its vibrations, and its single points in four functionals and with spin–orbit coupling, in PySCF, 2 runs (2 to 13 atoms): 26 to 298 s each on 4 vCPUs (AMD EPYC).", "ωB97X-D3(BJ) relaxations of an anion, in PySCF, 2 runs (2 to 13 atoms): 14 to 48 s each on 4 vCPUs (AMD EPYC)."]}